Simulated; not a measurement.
{"formula": "CuHg2GaTe4", "space_group": "I-42m", "property": "vacancy", "of": {"defect": "Ga vacancy", "charge": 0}, "method": {"name": "r²SCAN+rVV10 supercell, relaxed in a fixed cell", "program": "dft", "known_error": "In 25 pure metals the vacancy's energy was 0.3 eV from the measured one on average and up to 1.1 eV off, and five vacancies other than O's in compounds with a gap were 0.2 to 1.1 eV too low; no alloy or metallic compound was checked, and of magnetic compounds only two oxides, whose O vacancies were 0.3 and 0.9 eV too high."}, "notes": ["Only the neutral defect was calculated, though in a crystal with a gap a charged one may cost less.", "The values leave out spin–orbit coupling.", "The remaining notes are on the crystal's structure and ground state.", "r²SCAN+rVV10 puts Cu's and Ag's filled d levels too high, so such a compound's gap is typically 0.6 to 1.1 eV too narrow, and can close."], "caution": "The crystal's structure or ground state is in some doubt; see the notes after the results.", "structure": {"cell": {"a": 6.214, "c": 12.686}, "sites": [["Cu", "2a", 0, 0, 0], ["Hg", "4d", 0, 0.5, 0.25], ["Ga", "2b", 0, 0, 0.5], ["Te", "8i", 0.245, 0.245, 0.1117]], "relaxed_in": "r²SCAN+rVV10", "starting_structure": "a calculated one, made by putting other elements into a structure from the Materials Project or the Crystallography Open Database and relaxing it with the learned potential PET-OMat"}, "values": {"formation_energy_with_its_atom_put_in_its_element_eV": null, "element_as": null, "change_of_net_moment_muB": null}, "ground_state": {"method": "r²SCAN+rVV10", "program": "dft", "energy_above_hull_meV_per_atom": 13, "magnetic_order": "none"}, "notes_on_the_results": {"notes": ["Its energy isn't settled. The electrons or holes that it frees crowd the bands of so small a supercell, which can make its energy far too high. In a supercell of 48 atoms that repeats every 11.7 Å, the calculation gave 1.55 eV for the vacancy, against α-Ga (space group Cmce). That is after 0.53 eV was taken off, by an estimate, for electrons or holes that crowd the bands. A lone vacancy's energy in this crystal may be very different, so nothing here counts as a value. A learned potential (PET-OMat) gave DFT its first guess. Three further starting structures for DFT had a new bond between two of the vacancy's anions, or one anion moved into the empty site. Those gave no clearly lower form.", "The remaining notes are on the crystal's structure and ground state.", "Another structure of this formula, one from Alexandria in space group I-4, lies 13 meV per atom below the crystal."]}, "run_times": {"this_property": ["The learned potential PET-OMat, relaxations of a supercell with a vacancy (47 atoms, 1 defect position): 31 s on 16 vCPUs (AMD EPYC).", "r²SCAN+rVV10 relaxation in a fixed cell, 5 runs (12 k-points): from 79 s (48 atoms, 5 steps) to 3.9 min (47 atoms, 15 steps) on 16 vCPUs (Intel Xeon), summing to 12 min.", "r²SCAN+rVV10 single point, 10 runs (47 atoms): from 30 s (12 k-points) to 8.9 min (120 k-points) on 16 vCPUs, summing to 24 min.", "r²SCAN+rVV10 single point, 2 runs (8 atoms): 21 s (72 k-points) and 3.1 min (720 k-points) on 4 vCPUs (Intel Xeon 6975P-C).", "Together these used 10 vCPU-hours.", "Its runs, timed or not, include those on the perfect crystal, but not any shared ones behind its element's energy."]}}